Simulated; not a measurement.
{"series": "Exchange of Me in Zr(MeCp)2Me(OMe) with a co-reactant, in the gas", "what_changes": "the co-reactant", "about": "These values are gathered from the members' own records, and the series may have further members that aren't given here. A pair of members is compared in the methods that have both. The methods disagree on it if two put it in opposite orders, each by more than any stated margin, and it's otherwise too close to tell if one is within that margin. Signs are counted likewise. A percentage is null where the mean size is within the margin. Agreement between methods doesn't show that they're right.", "quantities": [{"quantity": "the reaction's enthalpy at 298 K, in kJ/mol", "methods_and_checks": ["Single points, in Gaussian bases, on PBE0-D3(BJ) structures, with shared vibrational and spin–orbit terms. CCSD(T) is in a triple-zeta basis, with MP2's correction to quadruple zeta. A member may never have been made. The check that follows covers only the members that are marked as within it. On 30 measured exchange enthalpies (nearly all the mean, per ligand, of replacing all of a centre's halides, methyls or hydrides with HF or water), ωB97M-V is off by a mean of 5 kJ/mol (11%), and passes the marks that were set beforehand."], "members": [{"member": "HF, which leaves F on the centre and gives H–Me", "ωB97M-V": -208.9, "PBE0-D3(BJ)": -202.1, "r²SCAN-D4": -219.4, "ωB97M(2)": -208.3, "CCSD(T)": -199.8}, {"member": "NH3, which leaves NH2 on the centre and gives H–Me", "ωB97M-V": -88.1, "PBE0-D3(BJ)": -85.0, "r²SCAN-D4": -93.6, "ωB97M(2)": -89.8, "CCSD(T)": -87.8}, {"member": "H2O, which leaves OH on the centre and gives H–Me", "ωB97M-V": -144.3, "PBE0-D3(BJ)": -139.2, "r²SCAN-D4": -152.6, "ωB97M(2)": -145.8, "CCSD(T)": -140.6}], "agreement": {"margin": 4.0, "all methods": {"on_each_member's_sign": {"agree": 3, "disagree": 0}, "on_each_pair's_order": {"agree": 3, "disagree": 0}}, "PBE0-D3(BJ) against ωB97M-V": {"on_each_member's_sign": {"agree": 3, "disagree": 0}, "on_each_pair's_order": {"agree": 3, "disagree": 0}, "mean_difference": 5.0, "mean_absolute_difference_as_percent_of_the_mean_size": 3.4, "mean_absolute_difference_in_changes_between_members_as_percent_of_their_mean_size": 3.1}, "r²SCAN-D4 against ωB97M-V": {"on_each_member's_sign": {"agree": 3, "disagree": 0}, "on_each_pair's_order": {"agree": 3, "disagree": 0}, "mean_difference": -8.1, "mean_absolute_difference_as_percent_of_the_mean_size": 5.5, "mean_absolute_difference_in_changes_between_members_as_percent_of_their_mean_size": 4.1}, "ωB97M(2) against ωB97M-V": {"on_each_member's_sign": {"agree": 3, "disagree": 0}, "on_each_pair's_order": {"agree": 3, "disagree": 0}, "mean_difference": -0.867, "mean_absolute_difference_as_percent_of_the_mean_size": 0.9, "mean_absolute_difference_in_changes_between_members_as_percent_of_their_mean_size": 1.9}, "CCSD(T) against ωB97M-V": {"on_each_member's_sign": {"agree": 3, "disagree": 0}, "on_each_pair's_order": {"agree": 3, "disagree": 0}, "mean_difference": 4.37, "mean_absolute_difference_as_percent_of_the_mean_size": 3.0, "mean_absolute_difference_in_changes_between_members_as_percent_of_their_mean_size": 7.3}}}, {"quantity": "the saddle point's enthalpy over the separate reactants at 298 K, in kJ/mol", "methods_and_checks": ["Single points, in Gaussian bases, on PBE0-D3(BJ) structures, with shared vibrational and spin–orbit terms. CCSD(T) is in a triple-zeta basis, with MP2's correction to quadruple zeta. A member may never have been made. The check that follows covers only the members that are marked as within it. A check on 9 measured activation energies (of β-hydride elimination from alkyls of B, Al and Ga, and of the decay of SiH4, Si2H6 and GeH4) missed its marks, as only 5 gave a saddle in PBE0. With ωB97M-V added for such saddles, 9 of the same cases give one, and ωB97M-V is off by a mean of 10 kJ/mol (6.3%), and most on Si2H6, whose saddle lies under its products. Its changes between like molecules are 83% off, and too few are clear for a verdict. Any complex of the two reactants isn't calculated here. Where a Lewis acid meets a base such as NH3 or H2O, the barrier from their complex can be higher by 100 kJ/mol or more."], "members": [{"member": "HF, which leaves F on the centre and gives H–Me", "note": "The saddle lies below the separate reactants, which first bind to each other.", "ωB97M-V": -2.2, "PBE0-D3(BJ)": -2.4, "r²SCAN-D4": -16.5, "ωB97M(2)": 2.1, "CCSD(T)": 7.0}, {"member": "NH3, which leaves NH2 on the centre and gives H–Me", "ωB97M-V": 89.8, "PBE0-D3(BJ)": 82.2, "r²SCAN-D4": 75.1, "ωB97M(2)": 91.4, "CCSD(T)": 90.7}, {"member": "H2O, which leaves OH on the centre and gives H–Me", "ωB97M-V": 42.5, "PBE0-D3(BJ)": 39.4, "r²SCAN-D4": 27.0, "ωB97M(2)": 44.5, "CCSD(T)": 46.2}], "agreement": {"margin": 4.0, "all methods": {"on_each_member's_sign": {"agree": 2, "disagree": 1}, "on_each_pair's_order": {"agree": 3, "disagree": 0}}, "PBE0-D3(BJ) against ωB97M-V": {"on_each_member's_sign": {"agree": 2, "disagree": 0, "too_close_to_tell": 1}, "on_each_pair's_order": {"agree": 3, "disagree": 0}, "mean_difference": -3.63, "mean_absolute_difference_as_percent_of_the_mean_size": 8.1, "mean_absolute_difference_in_changes_between_members_as_percent_of_their_mean_size": 8.0}, "r²SCAN-D4 against ωB97M-V": {"on_each_member's_sign": {"agree": 2, "disagree": 0, "too_close_to_tell": 1}, "on_each_pair's_order": {"agree": 3, "disagree": 0}, "mean_difference": -14.8, "mean_absolute_difference_as_percent_of_the_mean_size": 33.1, "mean_absolute_difference_in_changes_between_members_as_percent_of_their_mean_size": 1.3}, "ωB97M(2) against ωB97M-V": {"on_each_member's_sign": {"agree": 2, "disagree": 0, "too_close_to_tell": 1}, "on_each_pair's_order": {"agree": 3, "disagree": 0}, "mean_difference": 2.63, "mean_absolute_difference_as_percent_of_the_mean_size": 5.9, "mean_absolute_difference_in_changes_between_members_as_percent_of_their_mean_size": 2.9}, "CCSD(T) against ωB97M-V": {"on_each_member's_sign": {"agree": 2, "disagree": 0, "too_close_to_tell": 1}, "on_each_pair's_order": {"agree": 3, "disagree": 0}, "mean_difference": 4.6, "mean_absolute_difference_as_percent_of_the_mean_size": 10.3, "mean_absolute_difference_in_changes_between_members_as_percent_of_their_mean_size": 9.0}}}]}